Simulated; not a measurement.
{"material": "amorphous Y₀.₇Ta₀.₃O₁.₈ on 4H-SiC", "family": "amorphous insulators on GaN and silicon carbide", "design": {"channel": "4H-SiC", "host": "Y", "guest": "Ta", "share": 0.3, "nitrogen": 0}, "what": "one periodic stack of amorphous Y₀.₇Ta₀.₃O₁.₈ and 4H-SiC(0001), with two interfaces", "formula": "Ta10Y24C120H24O73Si120", "method": "Quenched from the melt with the learned potential PET-MAD, and partly relaxed in r²SCAN with the channel's inner planes held. The barriers use this stack's line-up, HSE06 edges for the channel, and dielectric-dependent PBE0 edges for the vibrating glass. The channel is two mirrored halves, whose backs are capped with hydrogen and face each other across a gap.", "check_against_measurements": {"summary": "Barriers for holes were compared with 18 photoemission values from three groups, mostly of simple oxides on GaN. A change of insulator within one group's values was 0.63 eV off, against 1.03 eV for predicting no change, but among the metal oxides alone it was hardly better than predicting no change. Barriers for electrons failed the same check (1.6 eV off, no better than no change), and oxynitrides, the interface's own dipole and the other properties are unchecked.", "properties": {"barrier for holes": {"bar": "missed, with an error in a change of 0.63 eV, where 0.5 was allowed and predicting no change gives 1.03", "least_change_taken_as_resolved": "0.65 eV"}}, "failed": {"barrier for electrons": "an error in a change of 1.63 eV, against a bar of 0.50 and 1.60 for predicting no change"}}, "known_limit": "Against 12 measured cases on GaN and SiC, ten of this method's conduction edges were within about 0.8 eV, as often high as low. MgO's was about 3 eV too low, and that of an oxide of Al and Ti 1.5 eV too high. So a change in the barrier for electrons between insulators was no better than predicting none.", "caveats": ["By our own rule, a cell is partly crystallised if its cations' strongest Bragg peak is over half a perfect crystal's. Glassy ones have 0.15 to 0.4 of it, and some lie between.", "The hybrid's gaps of these glasses can miss those of real films by about 2 eV either way. Silica's is 9.9 eV against a measured 8.9 (Afanas'ev and Stesmans, 2000), and MgO's barriers on GaN are 2.3 eV for holes and 0.1 for electrons, against a measured 1.2 and 2.8 (Supardan and colleagues, 2019)."], "quench_ps": 13.8, "partly_crystallised": false, "strongest_bragg_peak_of_the_cations": 0.353, "barriers_ev": {"electrons": 0.592, "holes": 2.146}, "r2scan_gap_at_one_k_point_ev": 2.355, "largest_force_left_ev_angstrom": 0.188, "structure_from_learned_potential": {"lattice_angstrom": [[9.228, 5.328, 0.0], [-9.228, 5.328, 0.0], [0.0, 0.0, 44.696]], "sites_fractional": [["Si", 0.9993, 0.5024, 0.6116], ["Si", 0.1681, 0.8375, 0.6132], ["Si", 0.999, 0.0041, 0.6144], ["Si", 0.1709, 0.342, 0.6145], ["Si", 0.3328, 0.6714, 0.6125], ["Si", 0.3423, 0.1707, 0.6161], ["Si", 0.4974, 0.5031, 0.6126], ["Si", 0.6675, 0.8389, 0.6113], ["Si", 0.4935, 0.9974, 0.6132], ["Si", 0.6682, 0.3486, 0.6136], ["Si", 0.8336, 0.6724, 0.6136], ["Si", 0.8351, 0.1736, 0.611], ["C", 0.1662, 0.6701, 0.5989], ["C", 0.3323, 0.0021, 0.5987], ["C", 0.1704, 0.1715, 0.602], ["C", 0.3336, 0.5052, 0.5989], ["C", 0.4995, 0.8359, 0.5983], ["C", 0.5004, 0.3392, 0.5988], ["C", 0.6665, 0.6697, 0.5992], ["C", 0.8351, 0.0058, 0.5982], ["C", 0.6637, 0.1724, 0.601], ["C", 0.8353, 0.5074, 0.5987], ["C", 0.0006, 0.8379, 0.6], ["C", 0.0032, 0.3374, 0.5983], ["Si", 0.1667, 0.6674, 0.5567], ["Si", 0.3329, 0.0004, 0.5569], ["Si", 0.1676, 0.1675, 0.5582], ["Si", 0.3332, 0.5005, 0.5567], ["Si", 0.4996, 0.8336, 0.5564], ["Si", 0.4997, 0.334, 0.557], ["Si", 0.6666, 0.6667, 0.5568], ["Si", 0.8341, 0.0011, 0.5564], ["Si", 0.6654, 0.1677, 0.5573], ["Si", 0.8334, 0.5014, 0.5566], ["Si", 0.0002, 0.8342, 0.5572], ["Si", 0.0011, 0.3338, 0.5564], ["C", 0.1667, 0.5, 0.5428], ["C", 0.3333, 0.8333, 0.5428], ["C", 0.1667, 1.0, 0.5428], ["C", 0.3333, 0.3333, 0.5428], ["C", 0.5, 0.6667, 0.5428], ["C", 0.5, 0.1667, 0.5428], ["C", 0.6667, 0.5, 0.5428], ["C", 0.8333, 0.8333, 0.5428], ["C", 0.6667, 1.0, 0.5428], ["C", 0.8333, 0.3333, 0.5428], ["C", 0.0, 0.6667, 0.5428], ["C", 0.0, 0.1667, 0.5428], ["Si", 0.1667, 0.5, 0.5005], ["Si", 0.3333, 0.8333, 0.5005], ["Si", 0.1667, 1.0, 0.5005], ["Si", 0.3333, 0.3333, 0.5005], ["Si", 0.5, 0.6667, 0.5005], ["Si", 0.5, 0.1667, 0.5005], ["Si", 0.6667, 0.5, 0.5005], ["Si", 0.8333, 0.8333, 0.5005], ["Si", 0.6667, 1.0, 0.5005], ["Si", 0.8333, 0.3333, 0.5005], ["Si", 0.0, 0.6667, 0.5005], ["Si", 0.0, 0.1667, 0.5005], ["C", 0.1667, 0.6667, 0.4864], ["C", 0.3333, 0.0, 0.4864], ["C", 0.1667, 0.1667, 0.4864], ["C", 0.3333, 0.5, 0.4864], ["C", 0.5, 0.8333, 0.4864], ["C", 0.5, 0.3333, 0.4864], ["C", 0.6667, 0.6667, 0.4864], ["C", 0.8333, 0.0, 0.4864], ["C", 0.6667, 0.1667, 0.4864], ["C", 0.8333, 0.5, 0.4864], ["C", 0.0, 0.8333, 0.4864], ["C", 0.0, 0.3333, 0.4864], ["Si", 0.1667, 0.6667, 0.4441], ["Si", 0.3333, 0.0, 0.4441], ["Si", 0.1667, 0.1667, 0.4441], ["Si", 0.3333, 0.5, 0.4441], ["Si", 0.5, 0.8333, 0.4441], ["Si", 0.5, 0.3333, 0.4441], ["Si", 0.6667, 0.6667, 0.4441], ["Si", 0.8333, 0.0, 0.4441], ["Si", 0.6667, 0.1667, 0.4441], ["Si", 0.8333, 0.5, 0.4441], ["Si", 0.0, 0.8333, 0.4441], ["Si", 0.0, 0.3333, 0.4441], ["C", 1.0, 0.5, 0.4302], ["C", 0.1667, 0.8333, 0.4302], ["C", 0.0, 0.0, 0.4302], ["C", 0.1667, 0.3333, 0.4302], ["C", 0.3333, 0.6667, 0.4302], ["C", 0.3333, 0.1667, 0.4302], ["C", 0.5, 0.5, 0.4302], ["C", 0.6667, 0.8333, 0.4302], ["C", 0.5, 1.0, 0.4302], ["C", 0.6667, 0.3333, 0.4302], ["C", 0.8333, 0.6667, 0.4302], ["C", 0.8333, 0.1667, 0.4302], ["Si", 1.0, 0.5, 0.3878], ["Si", 0.1667, 0.8333, 0.3878], ["Si", 0.0, 0.0, 0.3878], ["Si", 0.1667, 0.3333, 0.3878], ["Si", 0.3333, 0.6667, 0.3878], ["Si", 0.3333, 0.1667, 0.3878], ["Si", 0.5, 0.5, 0.3878], ["Si", 0.6667, 0.8333, 0.3878], ["Si", 0.5, 1.0, 0.3878], ["Si", 0.6667, 0.3333, 0.3878], ["Si", 0.8333, 0.6667, 0.3878], ["Si", 0.8333, 0.1667, 0.3878], ["C", 0.1667, 0.6667, 0.3737], ["C", 0.3333, 0.0, 0.3737], ["C", 0.1667, 0.1667, 0.3737], ["C", 0.3333, 0.5, 0.3737], ["C", 0.5, 0.8333, 0.3737], ["C", 0.5, 0.3333, 0.3737], ["C", 0.6667, 0.6667, 0.3737], ["C", 0.8333, 0.0, 0.3737], ["C", 0.6667, 0.1667, 0.3737], ["C", 0.8333, 0.5, 0.3737], ["C", 0.0, 0.8333, 0.3737], ["C", 0.0, 0.3333, 0.3737], ["H", 0.1667, 0.6667, 0.3497], ["H", 0.3333, 0.0, 0.3497], ["H", 0.1667, 0.1667, 0.3497], ["H", 0.3333, 0.5, 0.3497], ["H", 0.5, 0.8333, 0.3497], ["H", 0.5, 0.3333, 0.3497], ["H", 0.6667, 0.6667, 0.3497], ["H", 0.8333, 0.0, 0.3497], ["H", 0.6667, 0.1667, 0.3497], ["H", 0.8333, 0.5, 0.3497], ["H", 0.0, 0.8333, 0.3497], ["H", 0.0, 0.3333, 0.3497], ["Si", 0.9975, 0.5033, 0.0013], ["Si", 0.1661, 0.8341, 0.9987], ["Si", 0.9952, 0.0001, 0.9983], ["Si", 0.1764, 0.3335, 0.9992], ["Si", 0.3312, 0.669, 0.9994], ["Si", 0.3326, 0.1579, 0.9994], ["Si", 0.4998, 0.4952, 0.9982], ["Si", 0.6602, 0.8241, 0.9991], ["Si", 0.5091, 0.001, 0.9997], ["Si", 0.6666, 0.3326, 0.0016], ["Si", 0.834, 0.6674, 0.9997], ["Si", 0.8373, 0.1697, 0.9989], ["C", 0.165, 0.6678, 0.0138], ["C", 0.3366, 0.9954, 0.0136], ["C", 0.1664, 0.1632, 0.0132], ["C", 0.337, 0.5028, 0.0132], ["C", 0.4995, 0.8313, 0.0141], ["C", 0.4976, 0.3294, 0.0136], ["C", 0.6661, 0.6623, 0.0132], ["C", 0.8283, 0.9978, 0.0128], ["C", 0.6714, 0.1688, 0.014], ["C", 0.8318, 0.5012, 0.0149], ["C", 0.9997, 0.8346, 0.0129], ["C", 0.0052, 0.3359, 0.0126], ["Si", 0.1667, 0.6673, 0.0563], ["Si", 0.3338, 0.9989, 0.056], ["Si", 0.1665, 0.1659, 0.0558], ["Si", 0.3343, 0.5007, 0.0558], ["Si", 0.4999, 0.8329, 0.0562], ["Si", 0.4992, 0.3327, 0.0561], ["Si", 0.6664, 0.6658, 0.056], ["Si", 0.8322, 0.9995, 0.0557], ["Si", 0.6675, 0.1667, 0.0564], ["Si", 0.833, 0.5007, 0.0569], ["Si", 0.0, 0.8338, 0.0558], ["Si", 0.0012, 0.3336, 0.0559], ["C", 0.1667, 0.5, 0.0703], ["C", 0.3333, 0.8333, 0.0703], ["C", 0.1667, 1.0, 0.0703], ["C", 0.3333, 0.3333, 0.0703], ["C", 0.5, 0.6667, 0.0703], ["C", 0.5, 0.1667, 0.0703], ["C", 0.6667, 0.5, 0.0703], ["C", 0.8333, 0.8333, 0.0703], ["C", 0.6667, 1.0, 0.0703], ["C", 0.8333, 0.3333, 0.0703], ["C", 0.0, 0.6667, 0.0703], ["C", 0.0, 0.1667, 0.0703], ["Si", 0.1667, 0.5, 0.1127], ["Si", 0.3333, 0.8333, 0.1127], ["Si", 0.1667, 1.0, 0.1127], ["Si", 0.3333, 0.3333, 0.1127], ["Si", 0.5, 0.6667, 0.1127], ["Si", 0.5, 0.1667, 0.1127], ["Si", 0.6667, 0.5, 0.1127], ["Si", 0.8333, 0.8333, 0.1127], ["Si", 0.6667, 1.0, 0.1127], ["Si", 0.8333, 0.3333, 0.1127], ["Si", 0.0, 0.6667, 0.1127], ["Si", 0.0, 0.1667, 0.1127], ["C", 0.1667, 0.6667, 0.1268], ["C", 0.3333, 0.0, 0.1268], ["C", 0.1667, 0.1667, 0.1268], ["C", 0.3333, 0.5, 0.1268], ["C", 0.5, 0.8333, 0.1268], ["C", 0.5, 0.3333, 0.1268], ["C", 0.6667, 0.6667, 0.1268], ["C", 0.8333, 0.0, 0.1268], ["C", 0.6667, 0.1667, 0.1268], ["C", 0.8333, 0.5, 0.1268], ["C", 0.0, 0.8333, 0.1268], ["C", 0.0, 0.3333, 0.1268], ["Si", 0.1667, 0.6667, 0.169], ["Si", 0.3333, 0.0, 0.169], ["Si", 0.1667, 0.1667, 0.169], ["Si", 0.3333, 0.5, 0.169], ["Si", 0.5, 0.8333, 0.169], ["Si", 0.5, 0.3333, 0.169], ["Si", 0.6667, 0.6667, 0.169], ["Si", 0.8333, 0.0, 0.169], ["Si", 0.6667, 0.1667, 0.169], ["Si", 0.8333, 0.5, 0.169], ["Si", 0.0, 0.8333, 0.169], ["Si", 0.0, 0.3333, 0.169], ["C", 1.0, 0.5, 0.183], ["C", 0.1667, 0.8333, 0.183], ["C", 0.0, 0.0, 0.183], ["C", 0.1667, 0.3333, 0.183], ["C", 0.3333, 0.6667, 0.183], ["C", 0.3333, 0.1667, 0.183], ["C", 0.5, 0.5, 0.183], ["C", 0.6667, 0.8333, 0.183], ["C", 0.5, 1.0, 0.183], ["C", 0.6667, 0.3333, 0.183], ["C", 0.8333, 0.6667, 0.183], ["C", 0.8333, 0.1667, 0.183], ["Si", 1.0, 0.5, 0.2253], ["Si", 0.1667, 0.8333, 0.2253], ["Si", 0.0, 0.0, 0.2253], ["Si", 0.1667, 0.3333, 0.2253], ["Si", 0.3333, 0.6667, 0.2253], ["Si", 0.3333, 0.1667, 0.2253], ["Si", 0.5, 0.5, 0.2253], ["Si", 0.6667, 0.8333, 0.2253], ["Si", 0.5, 1.0, 0.2253], ["Si", 0.6667, 0.3333, 0.2253], ["Si", 0.8333, 0.6667, 0.2253], ["Si", 0.8333, 0.1667, 0.2253], ["C", 0.1667, 0.6667, 0.2394], ["C", 0.3333, 0.0, 0.2394], ["C", 0.1667, 0.1667, 0.2394], ["C", 0.3333, 0.5, 0.2394], ["C", 0.5, 0.8333, 0.2394], ["C", 0.5, 0.3333, 0.2394], ["C", 0.6667, 0.6667, 0.2394], ["C", 0.8333, 0.0, 0.2394], ["C", 0.6667, 0.1667, 0.2394], ["C", 0.8333, 0.5, 0.2394], ["C", 0.0, 0.8333, 0.2394], ["C", 0.0, 0.3333, 0.2394], ["H", 0.1667, 0.6667, 0.2634], ["H", 0.3333, 0.0, 0.2634], ["H", 0.1667, 0.1667, 0.2634], ["H", 0.3333, 0.5, 0.2634], ["H", 0.5, 0.8333, 0.2634], ["H", 0.5, 0.3333, 0.2634], ["H", 0.6667, 0.6667, 0.2634], ["H", 0.8333, 0.0, 0.2634], ["H", 0.6667, 0.1667, 0.2634], ["H", 0.8333, 0.5, 0.2634], ["H", 0.0, 0.8333, 0.2634], ["H", 0.0, 0.3333, 0.2634], ["O", 0.4606, 0.4384, 0.8024], ["Y", 0.2272, 0.5857, 0.7467], ["Ta", 0.9809, 0.1176, 0.7421], ["Y", 0.7626, 0.0746, 0.8021], ["O", 0.969, 0.1768, 0.6952], ["Y", 0.3852, 0.4201, 0.8523], ["O", 0.4956, 0.4847, 0.9614], ["O", 0.9092, 0.6538, 0.9023], ["O", 0.3977, 0.0048, 0.704], ["O", 0.6179, 0.4183, 0.852], ["O", 0.4604, 0.6137, 0.7565], ["O", 0.154, 0.7822, 0.7054], ["O", 0.0894, 0.0232, 0.7277], ["O", 0.9887, 0.4833, 0.6478], ["Y", 0.6998, 0.2782, 0.8758], ["O", 0.1788, 0.5627, 0.9084], ["O", 0.8451, 0.183, 0.6481], ["O", 0.3908, 0.7209, 0.7029], ["O", 0.6772, 0.8576, 0.6474], ["Y", 0.9707, 0.0773, 0.8737], ["O", 0.9136, 0.3208, 0.8003], ["O", 0.1668, 0.6469, 0.8487], ["O", 0.3329, 0.1386, 0.9635], ["O", 0.1555, 0.502, 0.6969], ["Ta", 0.799, 0.4918, 0.9372], ["O", 0.977, 0.9912, 0.6509], ["Y", 0.8727, 0.6541, 0.7635], ["Y", 0.588, 0.6782, 0.801], ["O", 0.5397, 0.861, 0.8104], ["O", 0.6506, 0.1631, 0.8314], ["O", 0.9754, 0.9946, 0.9621], ["O", 0.6427, 0.4206, 0.9111], ["Ta", 0.3556, 0.5318, 0.6808], ["O", 0.5369, 0.0061, 0.9633], ["O", 0.9787, 0.5061, 0.9643], ["O", 0.9222, 0.4575, 0.8558], ["Y", 0.8468, 0.3413, 0.751], ["Y", 0.5849, 0.903, 0.8609], ["O", 0.2039, 0.5561, 0.7989], ["O", 0.1224, 0.3296, 0.8473], ["O", 0.3788, 0.1722, 0.6507], ["Y", 0.5429, 0.2837, 0.8094], ["O", 0.6967, 0.424, 0.7683], ["Ta", 0.0665, 0.6143, 0.8864], ["Ta", 0.6747, 0.5391, 0.6821], ["O", 0.324, 0.6799, 0.9627], ["O", 0.5732, 0.3703, 0.7052], ["Y", 0.7487, 0.6438, 0.8642], ["O", 0.3761, 0.4418, 0.9002], ["Y", 0.4442, 0.6237, 0.9318], ["Y", 0.2599, 0.9696, 0.7468], ["Y", 0.2978, 0.7974, 0.808], ["O", 0.1717, 0.8345, 0.6503], ["Y", 0.4621, 0.3965, 0.7493], ["Y", 0.5687, 0.1834, 0.6794], ["Ta", 0.2744, 0.0282, 0.8695], ["O", 0.6398, 0.7983, 0.9626], ["Y", 0.359, 0.901, 0.9332], ["O", 0.8052, 0.6866, 0.8172], ["Ta", 0.3169, 0.8335, 0.6812], ["O", 0.3451, 0.193, 0.8448], ["O", 0.5582, 0.6673, 0.8533], ["O", 0.1737, 0.0945, 0.9018], ["O", 0.3371, 0.8185, 0.7604], ["O", 0.1801, 0.8241, 0.8962], ["O", 0.5096, 0.8389, 0.9084], ["O", 0.3316, 0.678, 0.6493], ["O", 0.8434, 0.8934, 0.9024], ["O", 0.8266, 0.6394, 0.7093], ["O", 0.8262, 0.6741, 0.6507], ["Ta", 0.9881, 0.3581, 0.6788], ["O", 0.7599, 0.7941, 0.7663], ["O", 0.4885, 0.5048, 0.6498], ["O", 0.8256, 0.8986, 0.7056], ["O", 0.1938, 0.3389, 0.9625], ["O", 0.6751, 0.3826, 0.65], ["O", 0.182, 0.3738, 0.6512], ["O", 0.0994, 0.8384, 0.7837], ["O", 0.1624, 0.8362, 0.9616], ["O", 0.771, 0.1074, 0.888], ["O", 0.6523, 0.0111, 0.6952], ["O", 0.9907, 0.0903, 0.7834], ["O", 0.4352, 0.1079, 0.8998], ["Y", 0.3983, 0.2815, 0.927], ["Y", 0.0015, 0.849, 0.6866], ["O", 0.8183, 0.9698, 0.837], ["O", 0.8373, 0.6614, 0.9615], ["O", 0.5718, 0.6326, 0.6962], ["O", 0.8509, 0.1821, 0.9616], ["Y", 0.6124, 0.816, 0.7323], ["Ta", 0.0585, 0.4414, 0.8274], ["Ta", 0.7989, 0.0056, 0.6756], ["O", 0.8282, 0.3337, 0.7002], ["O", 0.8898, 0.4124, 0.9108], ["O", 0.6773, 0.345, 0.9645], ["O", 0.0046, 0.5566, 0.7523], ["Y", 0.017, 0.8776, 0.9286], ["O", 0.4733, 0.9758, 0.6496], ["O", 0.7808, 0.0812, 0.7507], ["O", 0.0646, 0.3161, 0.7458], ["Y", 0.7298, 0.9841, 0.9333], ["Y", 0.9749, 0.9112, 0.8095], ["Y", 0.0417, 0.3747, 0.9398], ["O", 0.0741, 0.9472, 0.8529], ["O", 0.4022, 0.1805, 0.7676], ["O", 0.3255, 0.4024, 0.7099], ["O", 0.3646, 0.9404, 0.848]]}, "structure_after_r2scan": {"lattice_angstrom": [[9.228, 5.328, 0.0], [-9.228, 5.328, 0.0], [0.0, 0.0, 44.696]], "sites_fractional": [["Si", 0.9986, 0.4994, 0.6121], ["Si", 0.1678, 0.8346, 0.6133], ["Si", 0.9987, 0.001, 0.6148], ["Si", 0.1706, 0.3386, 0.6146], ["Si", 0.3321, 0.6682, 0.6126], ["Si", 0.3421, 0.1677, 0.6164], ["Si", 0.4974, 0.5002, 0.6126], ["Si", 0.667, 0.8361, 0.6118], ["Si", 0.4929, 0.9939, 0.6132], ["Si", 0.6679, 0.345, 0.6136], ["Si", 0.833, 0.6693, 0.6136], ["Si", 0.8347, 0.1699, 0.6114], ["C", 0.1656, 0.6673, 0.5992], ["C", 0.332, 0.9997, 0.5989], ["C", 0.1699, 0.1687, 0.6024], ["C", 0.3333, 0.5025, 0.5991], ["C", 0.4993, 0.8331, 0.5985], ["C", 0.5001, 0.3363, 0.599], ["C", 0.6661, 0.6676, 0.5995], ["C", 0.8346, 0.0029, 0.5985], ["C", 0.6638, 0.1694, 0.6014], ["C", 0.8351, 0.5045, 0.5989], ["C", 0.0004, 0.8354, 0.6003], ["C", 0.0024, 0.3346, 0.5987], ["Si", 0.1664, 0.6669, 0.5568], ["Si", 0.3328, 1.0, 0.557], ["Si", 0.1675, 0.1669, 0.5583], ["Si", 0.3332, 0.5001, 0.5568], ["Si", 0.4995, 0.833, 0.5566], ["Si", 0.4997, 0.3335, 0.557], ["Si", 0.6664, 0.6664, 0.5569], ["Si", 0.8341, 0.0006, 0.5566], ["Si", 0.6653, 0.1671, 0.5574], ["Si", 0.8334, 0.501, 0.5567], ["Si", 0.0002, 0.8337, 0.5573], ["Si", 0.001, 0.3333, 0.5566], ["C", 0.1667, 0.5, 0.5428], ["C", 0.3333, 0.8333, 0.5428], ["C", 0.1667, 1.0, 0.5428], ["C", 0.3333, 0.3333, 0.5428], ["C", 0.5, 0.6667, 0.5428], ["C", 0.5, 0.1667, 0.5428], ["C", 0.6667, 0.5, 0.5428], ["C", 0.8333, 0.8333, 0.5428], ["C", 0.6667, 1.0, 0.5428], ["C", 0.8333, 0.3333, 0.5428], ["C", 0.0, 0.6667, 0.5428], ["C", 0.0, 0.1667, 0.5428], ["Si", 0.1667, 0.5, 0.5005], ["Si", 0.3333, 0.8333, 0.5005], ["Si", 0.1667, 1.0, 0.5005], ["Si", 0.3333, 0.3333, 0.5005], ["Si", 0.5, 0.6667, 0.5005], ["Si", 0.5, 0.1667, 0.5005], ["Si", 0.6667, 0.5, 0.5005], ["Si", 0.8333, 0.8333, 0.5005], ["Si", 0.6667, 1.0, 0.5005], ["Si", 0.8333, 0.3333, 0.5005], ["Si", 0.0, 0.6667, 0.5005], ["Si", 0.0, 0.1667, 0.5005], ["C", 0.1667, 0.6667, 0.4864], ["C", 0.3333, 0.0, 0.4864], ["C", 0.1667, 0.1667, 0.4864], ["C", 0.3333, 0.5, 0.4864], ["C", 0.5, 0.8333, 0.4864], ["C", 0.5, 0.3333, 0.4864], ["C", 0.6667, 0.6667, 0.4864], ["C", 0.8333, 0.0, 0.4864], ["C", 0.6667, 0.1667, 0.4864], ["C", 0.8333, 0.5, 0.4864], ["C", 0.0, 0.8333, 0.4864], ["C", 0.0, 0.3333, 0.4864], ["Si", 0.1667, 0.6667, 0.4441], ["Si", 0.3333, 0.0, 0.4441], ["Si", 0.1667, 0.1667, 0.4441], ["Si", 0.3333, 0.5, 0.4441], ["Si", 0.5, 0.8333, 0.4441], ["Si", 0.5, 0.3333, 0.4441], ["Si", 0.6667, 0.6667, 0.4441], ["Si", 0.8333, 0.0, 0.4441], ["Si", 0.6667, 0.1667, 0.4441], ["Si", 0.8333, 0.5, 0.4441], ["Si", 0.0, 0.8333, 0.4441], ["Si", 0.0, 0.3333, 0.4441], ["C", 1.0, 0.5, 0.4302], ["C", 0.1667, 0.8333, 0.4302], ["C", 0.0, 0.0, 0.4302], ["C", 0.1667, 0.3333, 0.4302], ["C", 0.3333, 0.6667, 0.4302], ["C", 0.3333, 0.1667, 0.4302], ["C", 0.5, 0.5, 0.4302], ["C", 0.6667, 0.8333, 0.4302], ["C", 0.5, 1.0, 0.4302], ["C", 0.6667, 0.3333, 0.4302], ["C", 0.8333, 0.6667, 0.4302], ["C", 0.8333, 0.1667, 0.4302], ["Si", 1.0, 0.5, 0.3878], ["Si", 0.1667, 0.8333, 0.3878], ["Si", 0.0, 0.0, 0.3878], ["Si", 0.1667, 0.3333, 0.3878], ["Si", 0.3333, 0.6667, 0.3878], ["Si", 0.3333, 0.1667, 0.3878], ["Si", 0.5, 0.5, 0.3878], ["Si", 0.6667, 0.8333, 0.3878], ["Si", 0.5, 1.0, 0.3878], ["Si", 0.6667, 0.3333, 0.3878], ["Si", 0.8333, 0.6667, 0.3878], ["Si", 0.8333, 0.1667, 0.3878], ["C", 0.1667, 0.6667, 0.3737], ["C", 0.3333, 0.0, 0.3737], ["C", 0.1667, 0.1667, 0.3737], ["C", 0.3333, 0.5, 0.3737], ["C", 0.5, 0.8333, 0.3737], ["C", 0.5, 0.3333, 0.3737], ["C", 0.6667, 0.6667, 0.3737], ["C", 0.8333, 0.0, 0.3737], ["C", 0.6667, 0.1667, 0.3737], ["C", 0.8333, 0.5, 0.3737], ["C", 0.0, 0.8333, 0.3737], ["C", 0.0, 0.3333, 0.3737], ["H", 0.1667, 0.6667, 0.3497], ["H", 0.3333, 0.0, 0.3497], ["H", 0.1667, 0.1667, 0.3497], ["H", 0.3333, 0.5, 0.3497], ["H", 0.5, 0.8333, 0.3497], ["H", 0.5, 0.3333, 0.3497], ["H", 0.6667, 0.6667, 0.3497], ["H", 0.8333, 0.0, 0.3497], ["H", 0.6667, 0.1667, 0.3497], ["H", 0.8333, 0.5, 0.3497], ["H", 0.0, 0.8333, 0.3497], ["H", 0.0, 0.3333, 0.3497], ["Si", 0.9964, 0.4968, 0.0005], ["Si", 0.1682, 0.8325, 0.9991], ["Si", 0.9938, 0.9977, 0.9983], ["Si", 0.172, 0.3353, 0.999], ["Si", 0.3324, 0.6684, 0.9998], ["Si", 0.3287, 0.1584, 0.9996], ["Si", 0.4987, 0.4933, 0.9988], ["Si", 0.6578, 0.8216, 0.0001], ["Si", 0.5049, 0.001, 0.0003], ["Si", 0.6648, 0.3311, 0.0011], ["Si", 0.8348, 0.6661, 0.0003], ["Si", 0.8332, 0.1643, 0.9999], ["C", 0.1636, 0.664, 0.0134], ["C", 0.3342, 0.9962, 0.0141], ["C", 0.1633, 0.1639, 0.0129], ["C", 0.3363, 0.5019, 0.0134], ["C", 0.4984, 0.8316, 0.0146], ["C", 0.4966, 0.3278, 0.0138], ["C", 0.6661, 0.6603, 0.0137], ["C", 0.8273, 0.9942, 0.0133], ["C", 0.6693, 0.1681, 0.0142], ["C", 0.8318, 0.4989, 0.0144], ["C", 0.0008, 0.8339, 0.0129], ["C", 0.0014, 0.332, 0.0134], ["Si", 0.1662, 0.6663, 0.056], ["Si", 0.3334, 0.999, 0.0561], ["Si", 0.1656, 0.166, 0.0556], ["Si", 0.3341, 0.5005, 0.0558], ["Si", 0.4996, 0.833, 0.0564], ["Si", 0.4991, 0.3323, 0.0561], ["Si", 0.6664, 0.6652, 0.0561], ["Si", 0.8321, 0.9989, 0.0558], ["Si", 0.6671, 0.1669, 0.0564], ["Si", 0.8329, 0.4999, 0.0566], ["Si", 0.0003, 0.8338, 0.0558], ["Si", 0.0005, 0.3331, 0.0559], ["C", 0.1667, 0.5, 0.0703], ["C", 0.3333, 0.8333, 0.0703], ["C", 0.1667, 1.0, 0.0703], ["C", 0.3333, 0.3333, 0.0703], ["C", 0.5, 0.6667, 0.0703], ["C", 0.5, 0.1667, 0.0703], ["C", 0.6667, 0.5, 0.0703], ["C", 0.8333, 0.8333, 0.0703], ["C", 0.6667, 1.0, 0.0703], ["C", 0.8333, 0.3333, 0.0703], ["C", 0.0, 0.6667, 0.0703], ["C", 0.0, 0.1667, 0.0703], ["Si", 0.1667, 0.5, 0.1127], ["Si", 0.3333, 0.8333, 0.1127], ["Si", 0.1667, 1.0, 0.1127], ["Si", 0.3333, 0.3333, 0.1127], ["Si", 0.5, 0.6667, 0.1127], ["Si", 0.5, 0.1667, 0.1127], ["Si", 0.6667, 0.5, 0.1127], ["Si", 0.8333, 0.8333, 0.1127], ["Si", 0.6667, 1.0, 0.1127], ["Si", 0.8333, 0.3333, 0.1127], ["Si", 0.0, 0.6667, 0.1127], ["Si", 0.0, 0.1667, 0.1127], ["C", 0.1667, 0.6667, 0.1268], ["C", 0.3333, 0.0, 0.1268], ["C", 0.1667, 0.1667, 0.1268], ["C", 0.3333, 0.5, 0.1268], ["C", 0.5, 0.8333, 0.1268], ["C", 0.5, 0.3333, 0.1268], ["C", 0.6667, 0.6667, 0.1268], ["C", 0.8333, 0.0, 0.1268], ["C", 0.6667, 0.1667, 0.1268], ["C", 0.8333, 0.5, 0.1268], ["C", 0.0, 0.8333, 0.1268], ["C", 0.0, 0.3333, 0.1268], ["Si", 0.1667, 0.6667, 0.169], ["Si", 0.3333, 0.0, 0.169], ["Si", 0.1667, 0.1667, 0.169], ["Si", 0.3333, 0.5, 0.169], ["Si", 0.5, 0.8333, 0.169], ["Si", 0.5, 0.3333, 0.169], ["Si", 0.6667, 0.6667, 0.169], ["Si", 0.8333, 0.0, 0.169], ["Si", 0.6667, 0.1667, 0.169], ["Si", 0.8333, 0.5, 0.169], ["Si", 0.0, 0.8333, 0.169], ["Si", 0.0, 0.3333, 0.169], ["C", 1.0, 0.5, 0.183], ["C", 0.1667, 0.8333, 0.183], ["C", 0.0, 0.0, 0.183], ["C", 0.1667, 0.3333, 0.183], ["C", 0.3333, 0.6667, 0.183], ["C", 0.3333, 0.1667, 0.183], ["C", 0.5, 0.5, 0.183], ["C", 0.6667, 0.8333, 0.183], ["C", 0.5, 1.0, 0.183], ["C", 0.6667, 0.3333, 0.183], ["C", 0.8333, 0.6667, 0.183], ["C", 0.8333, 0.1667, 0.183], ["Si", 1.0, 0.5, 0.2253], ["Si", 0.1667, 0.8333, 0.2253], ["Si", 0.0, 0.0, 0.2253], ["Si", 0.1667, 0.3333, 0.2253], ["Si", 0.3333, 0.6667, 0.2253], ["Si", 0.3333, 0.1667, 0.2253], ["Si", 0.5, 0.5, 0.2253], ["Si", 0.6667, 0.8333, 0.2253], ["Si", 0.5, 1.0, 0.2253], ["Si", 0.6667, 0.3333, 0.2253], ["Si", 0.8333, 0.6667, 0.2253], ["Si", 0.8333, 0.1667, 0.2253], ["C", 0.1667, 0.6667, 0.2394], ["C", 0.3333, 0.0, 0.2394], ["C", 0.1667, 0.1667, 0.2394], ["C", 0.3333, 0.5, 0.2394], ["C", 0.5, 0.8333, 0.2394], ["C", 0.5, 0.3333, 0.2394], ["C", 0.6667, 0.6667, 0.2394], ["C", 0.8333, 0.0, 0.2394], ["C", 0.6667, 0.1667, 0.2394], ["C", 0.8333, 0.5, 0.2394], ["C", 0.0, 0.8333, 0.2394], ["C", 0.0, 0.3333, 0.2394], ["H", 0.1667, 0.6667, 0.2634], ["H", 0.3333, 0.0, 0.2634], ["H", 0.1667, 0.1667, 0.2634], ["H", 0.3333, 0.5, 0.2634], ["H", 0.5, 0.8333, 0.2634], ["H", 0.5, 0.3333, 0.2634], ["H", 0.6667, 0.6667, 0.2634], ["H", 0.8333, 0.0, 0.2634], ["H", 0.6667, 0.1667, 0.2634], ["H", 0.8333, 0.5, 0.2634], ["H", 0.0, 0.8333, 0.2634], ["H", 0.0, 0.3333, 0.2634], ["O", 0.4664, 0.418, 0.8026], ["Y", 0.2314, 0.5644, 0.7466], ["Ta", 0.981, 0.0967, 0.7424], ["Y", 0.775, 0.0545, 0.8039], ["O", 0.9694, 0.1701, 0.6961], ["Y", 0.3838, 0.3987, 0.8526], ["O", 0.4942, 0.479, 0.962], ["O", 0.9315, 0.6549, 0.904], ["O", 0.3984, 0.9932, 0.7039], ["O", 0.6316, 0.3974, 0.8518], ["O", 0.4667, 0.5961, 0.7573], ["O", 0.1542, 0.7713, 0.7056], ["O", 0.0928, 0.0063, 0.7282], ["O", 0.9884, 0.4801, 0.6484], ["Y", 0.7084, 0.2713, 0.877], ["O", 0.1837, 0.5466, 0.9094], ["O", 0.8451, 0.1761, 0.6488], ["O", 0.3914, 0.7096, 0.7031], ["O", 0.6755, 0.8517, 0.6482], ["Y", 0.9933, 0.0633, 0.8739], ["O", 0.9077, 0.3016, 0.8016], ["O", 0.1792, 0.6277, 0.8487], ["O", 0.3208, 0.1424, 0.9638], ["O", 0.154, 0.4905, 0.6977], ["Ta", 0.8139, 0.4961, 0.9382], ["O", 0.9763, 0.9855, 0.6514], ["Y", 0.8805, 0.6374, 0.7606], ["Y", 0.5968, 0.6585, 0.8017], ["O", 0.5454, 0.8395, 0.8094], ["O", 0.6735, 0.1179, 0.8414], ["O", 0.9707, 0.9849, 0.9615], ["O", 0.6611, 0.439, 0.9103], ["Ta", 0.3558, 0.5236, 0.6808], ["O", 0.5237, 0.0093, 0.9642], ["O", 0.9733, 0.4861, 0.9633], ["O", 0.9337, 0.4452, 0.856], ["Y", 0.8489, 0.3195, 0.7514], ["Y", 0.5751, 0.8776, 0.8587], ["O", 0.2045, 0.5378, 0.7982], ["O", 0.1312, 0.3128, 0.8461], ["O", 0.3783, 0.1678, 0.6512], ["Y", 0.5497, 0.2745, 0.8089], ["O", 0.7022, 0.4093, 0.7681], ["Ta", 0.0767, 0.6013, 0.8866], ["Ta", 0.6747, 0.5307, 0.6815], ["O", 0.3332, 0.6831, 0.963], ["O", 0.5733, 0.362, 0.7051], ["Y", 0.7496, 0.6274, 0.8675], ["O", 0.3772, 0.415, 0.9005], ["Y", 0.4279, 0.5968, 0.9321], ["Y", 0.2648, 0.9526, 0.7464], ["Y", 0.2962, 0.7773, 0.8069], ["O", 0.1718, 0.8299, 0.6505], ["Y", 0.4644, 0.3794, 0.7488], ["Y", 0.5654, 0.1742, 0.6789], ["Ta", 0.2907, 0.0134, 0.8692], ["O", 0.6355, 0.7913, 0.964], ["Y", 0.3699, 0.8758, 0.9335], ["O", 0.8079, 0.6686, 0.8202], ["Ta", 0.3153, 0.8222, 0.6806], ["O", 0.359, 0.1789, 0.8444], ["O", 0.5548, 0.6414, 0.8534], ["O", 0.1901, 0.0748, 0.901], ["O", 0.3444, 0.8019, 0.7598], ["O", 0.1997, 0.8128, 0.8957], ["O", 0.5293, 0.8281, 0.908], ["O", 0.3289, 0.6708, 0.6497], ["O", 0.8569, 0.8711, 0.9013], ["O", 0.8287, 0.6298, 0.7087], ["O", 0.8253, 0.6691, 0.6509], ["Ta", 0.988, 0.3506, 0.6785], ["O", 0.7677, 0.7768, 0.7671], ["O", 0.4892, 0.4993, 0.65], ["O", 0.8298, 0.895, 0.7072], ["O", 0.1858, 0.3513, 0.9626], ["O", 0.6751, 0.3763, 0.6503], ["O", 0.1812, 0.3673, 0.6516], ["O", 0.104, 0.8159, 0.7832], ["O", 0.1731, 0.8339, 0.9621], ["O", 0.8818, 0.1501, 0.9006], ["O", 0.6549, 0.0052, 0.6965], ["O", 0.9925, 0.0676, 0.7839], ["O", 0.4598, 0.1043, 0.8983], ["Y", 0.4283, 0.2756, 0.9276], ["Y", 0.0029, 0.8403, 0.6859], ["O", 0.8262, 0.9495, 0.839], ["O", 0.8467, 0.6624, 0.9621], ["O", 0.5739, 0.6244, 0.6966], ["O", 0.8403, 0.1641, 0.9631], ["Y", 0.6123, 0.8028, 0.7337], ["Ta", 0.0631, 0.4238, 0.8273], ["Ta", 0.7997, 0.9987, 0.6763], ["O", 0.831, 0.3265, 0.7009], ["O", 0.8948, 0.4133, 0.91], ["O", 0.6716, 0.3449, 0.9634], ["O", 0.0089, 0.5349, 0.7528], ["Y", 0.0388, 0.8752, 0.9294], ["O", 0.4724, 0.9689, 0.6498], ["O", 0.783, 0.0637, 0.7523], ["O", 0.0688, 0.295, 0.7474], ["Y", 0.7603, 0.9633, 0.9337], ["Y", 0.9776, 0.8858, 0.8099], ["Y", 0.0147, 0.3256, 0.9345], ["O", 0.0961, 0.9303, 0.8511], ["O", 0.408, 0.1639, 0.7676], ["O", 0.3271, 0.397, 0.7103], ["O", 0.3768, 0.9214, 0.8468]]}, "definitions": "The barrier for holes is the channel's valence edge less the insulator's, and that for electrons is the insulator's conduction edge less the channel's. By our own rule, the glass's valence edge passes over one filled level for every 20 anions, which in oxides usually puts it 0.2 to 0.7 eV under the highest, and with nitrogen can put it further. Its conduction edge passes over up to as many empty levels that are spread over fewer than ten atoms.", "run_times": ["r²SCAN and HSE06 on the channel's crystal (8 atoms): 8 s on 16 vCPUs (Intel Xeon).", "melt, quench and vibrations of the glass with PET-MAD, 6 runs (101 atoms): 1,270 to 1,423 s each on 4 vCPUs (AMD EPYC).", "r²SCAN relaxation of the glass in the DFT code, 6 runs (101 atoms): 115 to 1,038 s each on 16 vCPUs (AMD EPYC, Intel Xeon).", "levels of the glass in the DFT code, once with HSE06 and twice with dielectric-dependent PBE0, 6 runs (101 atoms): 307 to 433 s each on 16 vCPUs (Intel Xeon).", "melt and quench of the insulator on the channel with PET-MAD, 10 runs (275 atoms): 508 to 1,639 s each on 16 vCPUs (AMD EPYC, Intel Xeon).", "r²SCAN relaxation of the stack in the DFT code, 10 runs (371 atoms): 217 to 518 s each on 16 vCPUs (Intel Xeon)."]}